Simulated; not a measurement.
{"formula": "Ru2Si", "space_group": "Pnma", "property": "dilute substitutional solute", "of": {"solute": "B", "on_the_site_of": "Si"}, "method": {"name": "r²SCAN supercell, relaxed in a fixed cell and corrected for its strain", "program": "dft", "known_error": "In pure non-magnetic metals, plain r²SCAN missed 22 measured heats of solution by 0.13 eV on average and up to 0.5, 32 changes of volume by 0.6 Å³ and up to 3.8, with transition metals' the worst, and 18 bindings with a vacancy by 0.07 eV and up to 0.2, and all three heats at saturation were 0.3 to 0.7 eV too high; no compound was checked."}, "notes": ["One atom of B took the place of one of Si in a supercell of 72 atoms that repeats every 9.9 Å, and the atoms were relaxed in the fixed cell."], "structure": {"cell": {"a": 5.262, "b": 4.004, "c": 7.395}, "sites": [["Ru", "4c", 0.0142, 0.25, 0.2124], ["Ru", "4c", 0.1671, 0.25, 0.5651], ["Si", "4c", 0.2001, 0.25, 0.9022]], "relaxed_in": "r²SCAN", "starting_structure": "a calculated one from the Materials Project"}, "values": {"replaces": "Si", "heat_of_solution_from_its_element_eV": 0.49, "chemical_potential_of_the_replaced_atom_for_that_heat_from_its_element_eV": -1.32, "heat_of_solution_at_saturation_eV": 1.2, "change_of_volume_Å3_per_solute_atom": -4.7}, "ground_state": {"method": "r²SCAN", "program": "dft", "energy_above_hull_meV_per_atom": 39, "magnetic_order": "none"}, "notes_on_the_results": {"notes": ["Its heat of solution on Si is 0.49 eV, counted from α-rhombohedral B (space group R-3m). By these energies the host lies above a mixture of other phases, and so can't grow in equilibrium. The conditions that those would set stand in for its growth, with a chemical potential, counted from the element at 0 K, of −1.32 eV for Si. At saturation the heat on Si is 1.20 eV, with chemical potentials, counted from the elements at 0 K, of −0.71 eV for B and −1.32 eV for Si, in equilibrium with solid RuSi from the Materials Project and solid RuB (structure by analogy). That heat depends on how stable solid RuB really is, for which only a predicted structure was used. The higher the heat at saturation, the less dissolves there. The other elements' sites weren't calculated, and may be cheaper. The host lies 39 meV per atom above its competing phases of other formulas, and is taken as level with them for the chemical potentials, which is a convention: setting them by the host and some of those phases could move a heat by many times that much.", "Relaxing moves the nearest atoms: 10 Ru by between 0.13 Å inwards and 0.05 Å outwards. The B ends 0.10 Å off the site, and as nearest neighbours has 10 Ru at 2.29 to 2.92 Å. By the cell's stress and the host's bulk modulus, each atom of B would shrink the crystal by 4.7 Å³, or 36% of a mean atom's volume. For the fixed cell's strain, 0.01 eV has been taken off its energy there. This state has no moments, and no run started with one on the solute.", "No site between the atoms was calculated, and B usually prefers one in a metal. The cell was relaxed again after the B had been pushed 0.3 Å off its place, so that no symmetry could hold it. That gained no more than 0.02 eV. A lower form may still have been missed. Zero-point motion and the entropy of vibrations are left out."]}, "run_times": {"this_property": ["Choice of a supercell: 2 s on 16 vCPUs (AMD EPYC).", "r²SCAN single point (12 atoms, 1,080 k-points): 53 s on 16 vCPUs (AMD EPYC).", "r²SCAN single point, 4 runs: from 41 s (12 atoms, 1,080 k-points) to 5.8 min (72 atoms, 180 k-points) on 16 vCPUs (AMD EPYC), summing to 9.1 min.", "r²SCAN relaxation in a fixed cell, 3 runs (72 atoms, 18 k-points): from 60 s (5 steps) to 75 s (7 steps) on 16 vCPUs (AMD EPYC), summing to 3.4 min.", "Together these used 3.6 vCPU-hours.", "Its runs, timed or not, include those on the perfect crystal, but not any shared ones behind its elements' energies and its competing phases."]}}